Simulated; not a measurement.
{"fragment": "Cl", "formula": "Cl", "covered_by": "CH2CHCH2*, 6 in the cell, or 5.2 a nm²", "face": "NiSi₂(111)", "about": "Part of a network of reactions for the thermal atomic layer deposition of NiSi2 on itself. The slab was cut from the crystal at rev-vdW-DF2's lattice (a = 5.437 Å), and is 10.9 Å thick, with its lowest 50% of atoms held and Si outermost. In rev-vdW-DF2 it had the lowest surface energy of 18 endings of 9 low-index faces that aren't polar, each in its smallest cell, at chemical potentials midway between those of the film's equilibria with its two neighbouring solids. In rev-vdW-DF2's tests of this slab with Cl, CO and an adatom, a finer k-mesh than the energies' moved an energy of adsorption by up to 0.02 eV (2.5%), a wider cell (where the site was the same) by 0.009 eV (1.1%), and more held layers by 0.01 eV (1.2%), where the percentages are of those energies' mean size.", "method": "Plane-wave PAW DFT in our DFT code. rev-vdW-DF2 made the structures and vibrations, from starts that learned potentials proposed, and r²SCAN+rVV10, optB88-vdW and RPBE are single points on those structures. optB88-vdW is close kin to rev-vdW-DF2, so their agreement shows little. RPBE has no dispersion, so it binds large fragments too weakly, to the slab and to each other. A star marks what is adsorbed. Energies are electronic, with no zero-point energy unless they say so. PET-MAD ran with D3 dispersion. The slab is Ni36Si72, with its lowest 54 atoms held, in a cell of 1.15 nm² by 30 Å, with a dipole correction. Its k-mesh is 2×2 shifted for structures and 3×3 shifted for energies, which are extrapolated from a Gaussian smearing of 0.2 eV. Each energy had a search for lower electronic states. rev-vdW-DF2's also tested for a magnet, and the other methods have spin only where it found one. In a bond or a structure the slab's atoms are marked (s) and the layer's (l), and z is from the slab's highest atom under the layer alone. Atoms count as bonded within 1.22 times the sum of their covalent radii plus 0.1 Å, and hollows of different stacking aren't told apart. Wavenumbers are with the slab held still, so by the reduced mass the stretch of a bond to one of its atoms is too low, by up to about half where that atom is much the lighter. The layer is held still too, so the stretch of a heavy atom's bond to one of its light atoms can be several times too low. The layer's copies are spectators, and whatever the equation names is added to them. Every structure has that same count, which stay whole on the slab but are arranged anew, and its energy is taken against the layer alone, as its own search arranged it, which needn't be the lowest way. What is added can squeeze the spectators into the rest of a small cell, which can cost more than on a wide face at this coverage. Only a metal atom that is added, bare or in a complex, may bond to spectators, and not if one of its ligands is their like. Any other bond to one counts as another species, and so as another step. Whether such a layer would form, or last at a process's temperature, isn't tested here.", "the_layer_alone_in_rev-vdW-DF2": {"copies_by_their_bonds": {"C to 1 Si": 4, "C to 1 Si (×3)": 2}, "it_rebuilds_the_face": "It moves atoms of the slab by up to about 0.9 Å."}, "known_errors": ["Against 9 binding energies of H, O and small molecules on Ru, Rh and Ir, derived from measurements, the mean absolute error was 0.33 eV (29% of the mean size) in rev-vdW-DF2, 0.49 (43%) in r²SCAN+rVV10, 0.33 (29%) in optB88-vdW and 0.29 (25%) in RPBE. In rev-vdW-DF2, all of them were too strong. RPBE's error is mostly that of NH₃ and two alkanes, which it binds too weakly or not at all. In rev-vdW-DF2, 7 differences between them of over 0.2 eV (0.61 on average) were 25% off, and 100% had the right sign. So rev-vdW-DF2 missed our pass mark (0.2 eV and 25%, with differences under 50% off and 85% right in sign). Trends between faces are barely tested. No measured case had a halogen, a precursor or a large ligand, or was on Mo or a compound.", "That check is of clean faces. Among spectators only two values were checked, water's binding among O on Ru and CO's barrier to burning among O on Rh (with 0.44 of a layer, against the measured 0.5), and the mean absolute error was 0.18 eV (20% of the mean size) in rev-vdW-DF2, 0.33 (37%) in r²SCAN+rVV10, 0.18 (21%) in optB88-vdW and 0.27 (30%) in RPBE. These are too few for a pass.", "A lower arrangement may exist. A fragment that is no step's reactant has seldom had such a start.", "Of 161 random states and tops on covered faces, a search twice as long from another seed found one lower by over 0.1 eV for 29 (18%), by 1.12 eV at most, and only a higher one for 25. It found one for 1 of the 2 that had none.", "In 14 random cases with no spin in the narrower cells, VASP's r²SCAN+rVV10 gave the saddles' heights over their two ends within 0.008 eV of this program's on average (1.0% of their mean size), and 0.04 eV at worst."], "search": "The learned potential PET-MAD relaxed 121 starts, and then 64 changes to the lowest. Some were set aside, as a spectator broke up (3 starts); two spectators came within bonding distance (3 starts); a spectator rose out of contact with the slab (1 start); it bonded to a spectator (1 start). Another learned potential relaxed the lowest again. DFT relaxed 5 of the proposed structures.", "reaction": "Cl(g) → Cl*", "its_energy_eV": {"covered": {"rev-vdW-DF2": -3.57, "r²SCAN+rVV10": -3.67, "optB88-vdW": -3.6, "RPBE": -2.8, "range": "0.87 eV, 26% of their mean size (0.10 eV without RPBE)", "signs": "agree"}, "clean": {"rev-vdW-DF2": -3.57, "r²SCAN+rVV10": -3.67, "optB88-vdW": -3.57, "RPBE": -3.21}}, "rise_from_the_clean_face_eV": {"rev-vdW-DF2": 0.0, "r²SCAN+rVV10": 0.0, "optB88-vdW": -0.04, "RPBE": 0.41, "range": "0.45 eV, 400% of their mean size (0.04 eV without RPBE)", "signs": "differ, but only by RPBE's"}, "in_rev-vdW-DF2": {"bonded": "Cl to 1 Si", "bonded_on_the_clean_face": "Cl to 1 Si", "bonds_to_the_slab_Å": {"Cl1–Si(s)": [2.17]}, "bader_charge_e": -0.74, "work_function_eV": {"the_layer_alone": 3.99, "with_it": 4.14}, "to_the_nearest_spectators_Å": ["Cl1–H(l) 2.57", "Cl1–H(l) 2.66", "Cl1–H(l) 2.73"], "structure_Å": "Cl1 0.00 0.00 1.36; Si(s) 0.33 1.68 0.02; H(l) 2.30 0.88 2.09; H(l) -1.87 -1.85 1.75; H(l) -2.58 0.84 1.69"}, "notes_on_the_results": {"doubts": ["Cl*, with the layer, moves an atom of the slab by about 1.21 Å, so it doesn't simply lie on the face as that was cut."]}, "run_times": ["a search for a fragment's layers with the learned potential PET-MAD (196 atoms): 9,263 s on 16 vCPUs (AMD EPYC).", "anneals by molecular dynamics, and relaxations with a learned potential, and not DFT (156 atoms): 119 s on one shared H100.", "relaxations with a learned potential, and not DFT, 2 runs (156 to 157 atoms): 1 to 2 s each on one shared H100.", "rev-vdW-DF2 relaxation of a slab in our DFT code, 10 runs (156 to 157 atoms): 115 to 408 s each on 16 vCPUs (AMD EPYC, Intel Xeon).", "rev-vdW-DF2 single point on a slab in our DFT code, with a search for lower electronic states, 3 runs (156 to 157 atoms): 41 to 478 s each on 16 vCPUs (AMD EPYC).", "a search for a fragment's poses with the learned potential PET-MAD (109 atoms): 105 s on 16 vCPUs (AMD EPYC).", "a search for a fragment's poses among spectators with the learned potential PET-MAD (157 atoms): 1,986 s on 16 vCPUs (Intel Xeon).", "r²SCAN+rVV10 single point on a slab in our DFT code, with a search for lower electronic states, 2 runs (156 to 157 atoms): 216 to 301 s each on 16 vCPUs (AMD EPYC).", "optB88-vdW single point on a slab in our DFT code, with a search for lower electronic states, 2 runs (156 to 157 atoms): 100 to 101 s each on 16 vCPUs (AMD EPYC, Intel Xeon).", "RPBE single point on a slab in our DFT code, with a search for lower electronic states, 2 runs (156 to 157 atoms): 48 to 98 s each on 16 vCPUs (AMD EPYC).", "rev-vdW-DF2 force constants of an adsorbate by finite differences in our DFT code (157 atoms): 316 s on 16 vCPUs (Intel Xeon)."]}